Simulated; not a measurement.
{"formula": "Ru4GaAl3", "space_group": "Pmmm", "property": "optical response and colour of a metal", "method": {"name": "r²SCAN", "program": "dft", "known_error": "In our tests on 21 metals, its reflectance near 633 nm missed the measured one by 4 percentage points in the median, but by 19 to 28 in copper, TiN and AuAl₂, and in an earlier test by 38 in VN."}, "notes": ["The spectrum is that of independent particles, without local fields or spin–orbit coupling. The free electrons' damping isn't calculated, but taken as 0.1 eV. The transitions between bands are smeared by 0.1 eV, and their lifetimes, which would smooth peaks and dips, are left out.", "A reflectance is a flat surface's at normal incidence, and the colour is that of its mirror reflection in daylight. They and ε are means over polarisations. The film is free-standing and has that mean ε, and the sunlight is AM1.5G. The sphere is far smaller than the wavelength, and a value for a range is a mean over photon energy. The dip is the lowest clear local minimum from 390 to 750 nm, and its place is only rough.", "The lowest plasmon is taken as the first energy at which ε₁ rises through zero with an ε₂ under 2, or under 5 if that zero is sharp. The strongest peak of energy loss can lie far higher."], "values": {"unscreened_plasma_energy_of_free_electrons_eV": 6.97, "least_unscreened_plasma_energy_over_polarisations_eV": 6.36, "polarisation_of_plasmon_and_onset": "along a", "lowest_plasmon_eV": 2.15, "interband_onset_eV": null, "width_of_clear_window_above_plasmon_eV": 0.0, "reflectance_percent": {"450 nm": 36, "550 nm": 22, "633 nm": 59, "650 nm": 68}, "permittivity_at_633_nm": {"ε1": -3.6, "ε2": 3.0}, "dip_in_reflectance": {"wavelength_nm": 550, "reflectance_percent": 22}, "interband_ε2": {"0.5 eV": 37, "0.75 eV": 10, "1 eV": 4.6, "1.25 eV": 2.5, "1.5 eV": 1.5, "2 eV": 2.5, "3 eV": 12, "5 eV": 5.7}, "plasmonic_quality_−ε1/ε2_at_633_nm": 1.2, "colour_CIELAB": {"L*": 61, "a*": 29, "b*": -8, "C*": 30}, "sunlight_absorbed_by_an_opaque_piece_percent": 31, "daylight_through_a_10_nm_film_percent": 64, "width_of_hyperbolic_range_eV": 0.0, "absorption_of_a_small_sphere_in_water_um2_per_um3": {"400 to 700 nm": 27, "700 to 1350 nm": 2.4}, "mean_interband_ε2_from_800_to_2500_nm": 7.8}, "structure": {"cell": {"a": 2.986, "b": 4.221, "c": 8.446}, "sites": [["Ru", "1a", 0, 0, 0], ["Ru", "1c", 0, 0, 0.5], ["Ru", "2r", 0, 0.5, 0.2493], ["Ga", "1f", 0.5, 0.5, 0], ["Al", "1h", 0.5, 0.5, 0.5], ["Al", "2s", 0.5, 0, 0.2525]], "relaxed_in": "r²SCAN", "starting_structure": "a calculated one from the Alexandria database"}, "ground_state": {"method": "r²SCAN", "program": "dft", "energy_above_hull_meV_per_atom": 1, "magnetic_order": "none"}, "notes_on_the_results": {"notes": ["The free electrons' plasma energy is 6.97 eV (7.4 along a, 7.1 along b and 6.4 along c). The plasmon is given for light polarised along a, where the crystal conducts best. With the transitions between bands, the lowest plasmon lies at 2.15 eV, where that polarisation's ε₁ rises through zero and ε₂, with the free electrons' part, is 3.5. With such a loss a zero counts only if its width is under a fifth of its energy, and this one's width is 0.38 eV. By axis, the lowest plasmons are: 2.15 eV along a, none under 8 eV (a zero at 2.15 eV is too damped) along b and none under 8 eV (a zero at 2.16 eV is too damped) along c.", "Up to 8 eV, the mean ε₂ of the transitions between bands has local peaks of 12 at 4.1 eV and 10 at 7.1 eV. For light polarised along a, the ε₂ of the transitions between bands is already over 1 at 0.3 eV, the lowest energy that is looked at, so no onset is given. It is over 1 at the plasmon, so no clear window, in which it would stay under 1, opens there.", "At 633 nm, depending on the polarisation, it reflects 58% along a, 59% along b and 60% along c, a contrast of 2 points.", "Between 0.5 and 5 eV, a small sphere of it in water absorbs with its most prominent peak at 1.95 eV, where its cross-section for each volume is 71 μm² per μm³ and ε is −3.9 + 2.9i for the polarisation that absorbs most. The sphere's plasmon needs ε₁ near −3.5 and a small ε₂."]}, "run_times": {"this_property": ["r²SCAN single point with independent-particle optics (8 atoms, 560 k-points, 54 empty bands, k·p interpolation between the k-points): 35 min on 4 vCPUs (AMD EPYC)."]}}